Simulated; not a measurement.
{"formula": "MgAs2O6", "space_group": "P-31m", "property": "band gap", "method": {"name": "HSE06, without phonons or spin–orbit coupling, but for the values that name the coupling", "program": "dft"}, "notes": ["HSE06's band edges were sought on its k-mesh, at points where the ground state's bands lie at or near their edges, and where its own levels pointed to a narrower gap. So a place that symmetry doesn't fix is usually taken from those bands, and is only rough.", "Coordinates of k are in the reciprocal axes of the conventional cell."], "caution": "The crystal's structure or ground state is in some doubt; see the notes after the results.", "values": {"band_gap_eV": 5.29, "gap_type": "indirect", "valence_top_at": "near k = (0.25, 0, 0)", "conduction_bottom_at": "Γ", "least_direct_gap_eV": 5.41, "least_direct_gap_at": "Γ", "band_gap_with_spin_orbit_eV": 5.29}, "structure": {"cell": {"a": 4.772, "c": 4.546}, "sites": [["Mg", "1a", 0, 0, 0], ["As", "2d", "1/3", "2/3", 0.5], ["O", "6k", 0.3631, 0, 0.2774]], "relaxed_in": "r²SCAN", "starting_structure": "a calculated one, made by putting other elements into a structure from the Materials Project or the Crystallography Open Database and relaxing it with the learned potential PET-OMat"}, "ground_state": {"method": "r²SCAN", "program": "dft", "energy_above_hull_meV_per_atom": 0, "band_gap_eV": 4.05, "magnetic_order": "none"}, "notes_on_the_results": {"notes": ["Spin–orbit coupling doesn't change the gap in r²SCAN on this structure, and so is taken not to change HSE06's.", "The remaining notes are on the crystal's structure and ground state.", "Learned potentials relaxed some other structures of this formula and put them higher, and DFT didn't calculate them, so one may still be lower."], "on_the_method": {"known_error": "In our tests on crystals other than halides to which it gave 4 to 6 eV, HSE06 missed 14 measured band gaps by 0.4 eV on average, nearly always too narrow, and 28 edges of absorption by as much, either way."}}, "run_times": {"this_property": ["HSE06 single point with band energies (9 atoms, 4×4×4 k-mesh, bands at 3 k-points): 8 s on 16 vCPUs (AMD EPYC).", "r²SCAN+SOC single point with band energies (9 atoms, 5×5×5 k-mesh, with a search for the band edges over many further k-points): 7 s on 16 vCPUs (AMD EPYC).", "Together these used 4.0 vCPU-minutes.", "Of these, the runs added for a study of the band edges with spin–orbit coupling (methods run: r²SCAN+SOC) used 1.9 vCPU-minutes.", "A calculation may also rest on runs that weren't added for it."]}}